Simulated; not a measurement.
{"property": "core-level binding energies and their shifts (XPS)", "surface": "bare Pt(111)", "species": "What this step leaves on the surface.", "step": "Dissociative adsorption, on bare Pt(111): SiH₄ dissociates at its bond to H", "equation": "SiH₄ → SiH₃* + H*", "notation": "A star marks what is bound to the surface.", "molecules": ["SiH₄, silane"], "structure_from": "r²SCAN+rVV10 in our DFT code relaxed it, after a search with a learned potential. In that functional the step's energy is -1.98 eV, where a negative one is downhill. That doesn't show that the step occurs, and the product may have lower forms.", "series": ["Core levels after a step on several surfaces: SiH₄ dissociates at its bond to H, changing the surface", "Core levels after a step on bare Pt(111): MH₄ dissociates at its bond to H, changing the central atom M", "Core levels after a step on bare Pt(111): SiL₄ dissociates at its bond to L, changing the ligand L", "Core levels after a step on bare Pt(111): a precursor of Si dissociates at its bond to H, changing the rest of the precursor", "Core levels after a step on bare Pt(111): SiH₄ loses one H after another, the first as it arrives from the gas, changing the number of ligands already lost"], "slab": "The slab was cut from the bulk crystal, with 4 atomic layers. The lowest 2 are held at the bulk's places. Here its cell has 64 Pt, Si and 4 H in all, on 1.07 nm², which makes 0.94 of the added species per nm².", "definition": "A binding energy is the energy that takes one electron out of that atom's core shell, with the other electrons relaxed and the nuclei held, as in the main line of an X-ray photoelectron spectrum (XPS). It counts from the Fermi level. For a shift from a gas, the clean face's work function is added. A shift is this line less the other, so that a positive one is a higher binding energy. Its initial-state part is the change in the depth of the shell's Kohn–Sham level without a hole, and its final-state part is the rest, which is negative where the hole is better screened. Satellites, multiplets and vibrations are left out.", "method": "Plane-wave PAW DFT in VASP 6.6.1, in r²SCAN, RPBE and PBEsol, all on that one structure, with a cutoff of 450 eV, real-space projectors, Gaussian smearing of 0.15 eV, a Γ-centred 3×3 mesh, and the Coulomb kernel cut off across the vacuum. The PAW files are Pt, Si_GW and H. Each energy is the difference of two self-consistent total energies, with and without the hole (ΔSCF). The hole is spherical and has no spin, and the rest of the core is frozen. The runs have no spin. The electron goes to the Fermi level. Our own classical correction, for a charge and its mirror image with the calculated dipole, takes out the repulsion of the hole's periodic images. Charges are Bader's, from critic2, and count the hole's own. They're only a rough guide to a shift, since a hole makes its atom's basin swell, and the border between two atoms of one element moves easily. So a species' gain of Bader electrons overstates what the hole draws from the slab, most of all where its atom is bonded to the surface. A bond here is a distance within about 0.4 Å of the sum of two covalent radii. For H that is 0.3 Å, so a line's fragment may be named without an H that bridges to the surface.", "scale": "The calculation gives only differences, so each functional is made to match one measured line of each element, which no shift depends on: Si 2p3/2 at 107.1 eV in SiH4 gas (our estimate from the 107.3 eV that Ozaki et al., 2016 give for Si 2p, which we take for the doublet's centre); Pt 4f7/2 at 71.07 eV from the Fermi level in platinum (as given by NIST Technical Note 1289).", "known_errors": "Our lab check was on faces of metals, clean and with atoms or small molecules. r²SCAN missed 19 measured shifts of the substrate's own top atoms by 0.07 eV on average, or 20% of their mean size (RPBE by 0.06 eV and PBEsol by 0.06 eV), and by 0.1 at most, and had the right sign in 15 of the 15 of 0.2 eV or more. It missed 34 binding energies by 0.20 eV on average, or 0.05% (RPBE by 0.26 eV and PBEsol by 0.27 eV), and by 0.7 at most. In a change of those from one species or surface to another it missed by 0.29 eV, or 23% of the changes' mean size. That met our own marks. It had no case like this one, with such a species on this sort of substrate, so these values' errors may be larger. On the molecules by which we chose the PAW files, r²SCAN's shifts differed on average from those of all-electron PySCF, whose whole core relaxes, by 0.18 eV for Si (7%; 6 molecules; 0.11 eV in the final-state part alone) and 0.03 eV for Pt (2%; 3 molecules; 0.05 eV in the final-state part alone). In tests on Al, Cu or Ru, a line moved by 0.02 eV on average and 0.07 at most with the holes twice as far apart, at the same coverage (6 holes, in PBEsol); by 0.01 eV on average and 0.02 at most with a finer k-mesh (6 holes, in PBEsol); by 0.04 eV on average and 0.14 at most with a cutoff of 600 eV and exact projectors (6 holes, in r²SCAN). At the top of a tall species the holes' distance moved one by 0.11 eV. No thicker slab of a metal was tested. No shift of a surface species from a free molecule was checked against measurements, and such a one also has the error of the face's vacuum level. The lines are for this coverage, and include the field of the species in the other cells. In three PBEsol tests outside metals, a quarter of the coverage moved a line by 0.14 to 0.37 eV, or 14 to 27% of the species' change to the vacuum level. A line also depends on its structure: bonds 0.02 Å shorter moved one molecule's Hf 4f by 0.22 eV.", "doubts_on_the_structure": ["The program warned of the electronic state or energy of the lowest product (unconfirmed nonmagnetic state).", "Each line's atom is described by its bonds in the structure that was used."], "substrate": {"about": "Its own lines are of a hole in a supercell of 64 atoms of the bulk crystal, at the slab's calculated lattice. The scales' crystals have lattices of their own, so even a pure metal's line can differ a little from the one that sets its scale.", "binding_energy_eV": {"Pt 4f7/2": {"r²SCAN": 71.06, "RPBE": 71.06, "PBEsol": 71.06}}, "clean_face's_work_function_eV": {"r²SCAN": 5.79, "RPBE": 5.53, "PBEsol": 5.84}, "work_function_with_the_species_in_r²SCAN_eV": 5.67}, "lines": [{"line": "Si 2p3/2", "atom": "Si1", "which_is": "Si in SiH3, bonded to 3 H, and to Pt of the surface", "atoms_like_it_with_itself": 1, "bond_lengths_ang": {"H": [1.49, 1.49, 1.49], "surface Pt": [2.31]}, "height_over_the_clean_face's_outermost_heavy_atom_ang": 2.4, "binding_energy_eV": {"r²SCAN": 98.99, "RPBE": 99.08, "PBEsol": 99.03}, "shifts": [{"from": "free SiH4's Si bonded to 4 H", "eV": {"r²SCAN": -2.32, "RPBE": -2.49, "PBEsol": -2.24}, "initial-state_part_in_r²SCAN_eV": 0.78, "final-state_part_in_r²SCAN_eV": -3.1}], "in_r²SCAN": {"bader_charge_without_and_with_the_hole_e": [2.48, 1.35], "species'_gain_of_bader_electrons_with_the_hole": 1.07, "correction_for_the_hole's_images_already_included_eV": -0.04}}, {"line": "Pt 4f7/2", "atom": "Pt2", "which_is": "surface Pt bonded to 9 Pt, and to Si of the species", "atoms_like_it_with_itself": 1, "bond_lengths_ang": {"Pt": "2.76 to 2.88", "species Si": [2.31]}, "height_over_the_clean_face's_outermost_heavy_atom_ang": 0.1, "binding_energy_eV": {"r²SCAN": 71.49, "RPBE": 71.41, "PBEsol": 71.37}, "shifts": [{"from": "the substrate's own line", "eV": {"r²SCAN": 0.43, "RPBE": 0.35, "PBEsol": 0.3}, "initial-state_part_in_r²SCAN_eV": -0.07, "final-state_part_in_r²SCAN_eV": 0.5}], "in_r²SCAN": {"bader_charge_without_and_with_the_hole_e": [-0.56, -0.45], "correction_for_the_hole's_images_already_included_eV": 0.0}}, {"line": "Pt 4f7/2", "atom": "Pt3", "which_is": "surface Pt bonded to H and 9 Pt", "atoms_like_it_with_itself": 3, "bond_lengths_ang": {"H": [1.87], "Pt": "2.74 to 2.85"}, "height_over_the_clean_face's_outermost_heavy_atom_ang": 0.0, "binding_energy_eV": {"r²SCAN": 70.85, "RPBE": 70.83, "PBEsol": 70.83}, "shifts": [{"from": "the substrate's own line", "eV": {"r²SCAN": -0.21, "RPBE": -0.24, "PBEsol": -0.24}, "initial-state_part_in_r²SCAN_eV": -0.41, "final-state_part_in_r²SCAN_eV": 0.2}], "in_r²SCAN": {"bader_charge_without_and_with_the_hole_e": [-0.02, 0.04], "correction_for_the_hole's_images_already_included_eV": 0.0}}], "agreement_of_the_functionals": {"shifts_whose_sign_they_agree_on": 3, "shifts_whose_sign_they_disagree_on": 0, "their_mean_span": "0.13 eV, or 14% of the shifts' mean size"}, "clean_face's_top_atoms'_binding_energies_in_r²SCAN_eV": ["Pt bonded to 9 Pt, 0.0 Å deep: 70.72", "Pt bonded to 12 Pt, 2.3 Å deep: 71.01"], "structure": {"about": "In Å, with z along the outward normal. The atoms with lines are numbered, and the rest of the species and the slab's nearest atoms follow.", "cell_ang": [[11.102, 0.0, 0.0], [-5.551, 9.615, 0.0], [0.0, 0.0, 20.0]], "atoms": ["Si1 0.00 0.00 0.00", "Pt2 -0.18 0.15 -2.30", "Pt3 -2.98 0.12 -2.40", "H 0.87 1.09 0.52", "H -1.35 0.13 0.61", "H 0.58 -1.31 0.41", "H -3.00 1.79 -1.55", "Pt -4.37 -2.24 -2.44", "Pt -1.59 -2.25 -2.44", "Pt 2.58 0.17 -2.44", "Pt 1.18 -2.25 -2.44", "Pt -2.98 -1.42 -4.72", "Pt 1.20 2.57 -2.44", "Pt -5.78 0.15 -2.45", "Pt -1.58 0.96 -4.68", "Pt -1.56 2.59 -2.39", "Pt -4.36 0.97 -4.71", "Pt -4.41 2.59 -2.40", "Pt 1.17 0.96 -4.70", "Pt -0.21 -1.42 -4.70"]}, "run_times": ["the ground state of a slab in VASP, in PBEsol and then RPBE and then r²SCAN (69 atoms): 1,843 s on 16 vCPUs (Intel Xeon).", "a core hole of a slab in VASP, in PBEsol and then RPBE and then r²SCAN, 3 runs (69 atoms): 1,356 to 1,821 s each on 16 vCPUs (AMD EPYC, Intel Xeon)."]}